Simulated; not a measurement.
{"formula": "Au5Sn4Sb", "space_group": "R-3m", "property": "Mössbauer parameters", "of": {"nucleus": "119Sn"}, "method": {"name": "r²SCAN", "program": "dft", "known_error": "In our tests its isomer shifts missed 27 measured ones by 0.12 mm/s on average, and its splittings were typically a quarter off, and too large for tin(II)."}, "notes": ["The parameters are for atoms at rest. Velocities are for the γ ray of 23.87 keV. The splitting has the sign of eQVzz, for the excited level's tabulated quadrupole moment Q of −132 mb (Stone, IAEA, INDC(NDS)-0833, 2021). A site's number counts its element's sites in the structure's order.", "The isomer shift is against CaSnO₃ or SnO₂, from the density at the nucleus by a straight line that is fitted to the measured shifts of 27 sites. How well it ranks similar crystals hasn't been tested.", "Spin–orbit coupling is left out, which can move the gradients at and beside Au, Sn and Sb. In our tests it moved some heavy elements' by next to nothing, and Bi's in Bi₂Se₃ by over half."], "values": {"sites": {"Sn1": {"isomer_shift_mm_per_s": 2.41, "quadrupole_splitting_mm_per_s": -0.26, "Vzz_1e21_V_per_m2": 3.18, "asymmetry": 0, "Vzz_axis": "along c"}, "Sn2": {"isomer_shift_mm_per_s": 2.4, "quadrupole_splitting_mm_per_s": -0.16, "Vzz_1e21_V_per_m2": 1.89, "asymmetry": 0, "Vzz_axis": "along c"}}, "mean_isomer_shift_mm_per_s": 2.4}, "structure": {"cell": {"a": 4.104, "c": 47.374}, "sites": [["Au", "3a", 0, 0, 0], ["Au", "6c", 0, 0, 0.2002], ["Au", "6c", 0, 0, 0.3997], ["Sn", "6c", 0, 0, 0.1002], ["Sn", "6c", 0, 0, 0.3002], ["Sb", "3b", 0, 0, 0.5]], "relaxed_in": "r²SCAN", "starting_structure": "a calculated one from the Alexandria database"}, "ground_state": {"method": "r²SCAN", "program": "dft", "energy_above_hull_meV_per_atom": 37, "magnetic_order": "none"}, "notes_on_the_results": {"notes": ["At Sn1, a coarser mesh of k-points changes the quadrupole splitting by 0.03 mm/s.", "At Sn2, a coarser mesh of k-points changes the quadrupole splitting by 0.03 mm/s.", "By Löwdin's projections, Sn1's valence shell holds 1.74 s and 2.57 p electrons, of which the p orbital along the axis of Vzz holds 0.83 electrons, and the two across it 0.87 each on average; Sn2's valence shell holds 1.73 s and 2.57 p electrons, of which the p orbital along the axis of Vzz holds 0.83 electrons, and the two across it 0.87 each on average. These counts move charge from anions to cations, so they compare only between sites with like neighbours, and to about 0.03 electron. In our tests an imbalance of under 0.2 electron followed the gradient poorly. In a few test crystals an s electron was worth about +3.6 mm/s of shift, and a p electron −0.4."]}, "run_times": {"this_property": ["r²SCAN single point with electric field gradients, 2 runs (10 atoms): 11 s (1,024 k-points) and 21 s (2,000 k-points) on 16 vCPUs (AMD EPYC).", "r²SCAN single point (10 atoms, 432 k-points): 31 s on 4 vCPUs (AMD EPYC).", "Together these used 11 vCPU-minutes."]}}